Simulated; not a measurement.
{"formula": "YIrBi", "space_group": "P-62m", "property": "optical response and colour of a metal", "method": {"name": "r²SCAN", "program": "dft", "known_error": "In our tests on 21 metals, its reflectance near 633 nm missed the measured one by 4 percentage points in the median, but by 19 to 28 in copper, TiN and AuAl₂, and in an earlier test by 38 in VN."}, "notes": ["The spectrum is that of independent particles, without local fields or spin–orbit coupling. The free electrons' damping isn't calculated, but taken as 0.1 eV. The transitions between bands are smeared by 0.1 eV, and their lifetimes, which would smooth peaks and dips, are left out.", "A reflectance is a flat surface's at normal incidence, and the colour is that of its mirror reflection in daylight. They and ε are means over polarisations. The film is free-standing and has that mean ε, and the sunlight is AM1.5G. The sphere is far smaller than the wavelength, and a value for a range is a mean over photon energy. The dip is the lowest clear local minimum from 390 to 750 nm, and its place is only rough.", "The lowest plasmon is taken as the first energy at which ε₁ rises through zero with an ε₂ under 2, or under 5 if that zero is sharp. The strongest peak of energy loss can lie far higher. Over 8 eV ε₁ often grazes zero, so the plasmon can be many eV wide, and another zero could have counted. Its energy hasn't been tested against measurement."], "values": {"unscreened_plasma_energy_of_free_electrons_eV": 2.28, "least_unscreened_plasma_energy_over_polarisations_eV": 1.67, "polarisation_of_plasmon_and_onset": "along c", "lowest_plasmon_eV": 14.44, "interband_onset_eV": null, "reflectance_percent": {"450 nm": 49, "550 nm": 40, "633 nm": 42, "650 nm": 42}, "permittivity_at_633_nm": {"ε1": 7.9, "ε2": 14}, "dip_in_reflectance": {"wavelength_nm": 550, "reflectance_percent": 40}, "interband_ε2": {"0.5 eV": 60, "0.75 eV": 21, "1 eV": 15, "1.25 eV": 19, "1.5 eV": 23, "2 eV": 13, "3 eV": 19, "5 eV": 12}, "colour_CIELAB": {"L*": 70, "a*": 4, "b*": -8, "C*": 8}, "sunlight_absorbed_by_an_opaque_piece_percent": 51, "daylight_through_a_10_nm_film_percent": 31, "width_of_hyperbolic_range_eV": 0.0, "absorption_of_a_small_sphere_in_water_um2_per_um3": {"400 to 700 nm": 10, "700 to 1350 nm": 5.1}, "mean_interband_ε2_from_800_to_2500_nm": 23}, "structure": {"cell": {"a": 7.602, "c": 4.028}, "sites": [["Y", "3f", 0.3983, 0, 0], ["Ir", "1a", 0, 0, 0], ["Ir", "2d", "1/3", "2/3", 0.5], ["Bi", "3g", 0.7329, 0, 0.5]], "relaxed_in": "r²SCAN", "starting_structure": "a calculated one from the Open Quantum Materials Database"}, "ground_state": {"method": "r²SCAN", "program": "dft", "energy_above_hull_meV_per_atom": 112, "magnetic_order": "none"}, "notes_on_the_results": {"notes": ["The free electrons' plasma energy is 2.28 eV (1.7 across c and 3.2 along c). The plasmon is given for light polarised along c, where the crystal conducts best. That polarisation's ε₁ first rises through zero at 0.32 eV, but with an ε₂ of 78 that is too damped to count as a plasmon. The lowest zero that is sharp, or has little loss, is the plasmon at 14.44 eV.", "Up to 8 eV, the mean ε₂ of the transitions between bands has local peaks of 60 at 0.4 eV, 24 at 1.5 eV and 23 at 2.8 eV. For light polarised along c, the ε₂ of the transitions between bands is already over 1 at 0.3 eV, the lowest energy that is looked at, so no onset is given. A clear window, in which it stays under 1 just above the plasmon, is looked for only where the plasmon lies under 5 eV.", "At 633 nm, depending on the polarisation, it reflects 43% across c and 39% along c, a contrast of 4 points.", "Between 0.5 and 5 eV, a small sphere of it in water absorbs with its most prominent peak at 1.23 eV, where its cross-section for each volume is 7.1 μm² per μm³ and ε is −2.0 + 7.4i for the polarisation that absorbs most. By 5 eV that cross-section has risen further, to 41. The sphere's plasmon needs ε₁ near −3.5 and a small ε₂.", "From 4.13 eV to 5.43 eV, ε₁ is negative for one polarisation and positive for another, and that is the widest of several such stretches. But to count as hyperbolic it has to be larger in size than ε₂ in both, and no such range is 0.05 eV wide. Within that stretch it comes nearest at 4.56 eV, where ε is −2.6 + 14i across c and 2.1 + 12i along c."]}, "run_times": {"this_property": ["r²SCAN single point with independent-particle optics (9 atoms, 396 k-points, 154 bands, k·p interpolation between the k-points): 2.3 min on 4 vCPUs (Intel Xeon)."]}}